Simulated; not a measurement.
{"formula": "Ba(IO3)2·H2O", "space_group": "C2/c", "property": "the elastic constants, and the bulk, shear and Young's moduli, in a hybrid", "method": {"name": "small strains in a hybrid, starting from the crystal as relaxed in HSEsol", "program": "dft", "run_in": "HSEsol", "in_general": "The crystal is strained slightly along each independent direction, in the hybrid that relaxed it and its own magnetic order. Each cell's atoms are relaxed on a coarse k-mesh, and r²SCAN's change of stress on a fine one corrects for that, except in a magnetic or correlated insulator, or where a strain nearly closes r²SCAN's gap. The moduli are Hill's means at 0 K. The DFT code relaxes the crystal and each strained cell's atoms, and gives the stresses. Our own scripts combine them and fit the constants."}, "structure": {"cell": {"a": 13.078, "b": 7.961, "c": 8.846, "beta": 131.15}, "sites": [["Ba", "4e", 0, 0.1392, 0.25], ["H", "8f", 0.0327, 0.2623, 0.865], ["I", "8f", 0.1832, 0.4645, 0.6937], ["O", "4e", 0, 0.8069, 0.25], ["O", "8f", 0.082, 0.346, 0.0866], ["O", "8f", 0.1508, 0.0528, 0.6373], ["O", "8f", 0.1823, 0.4084, 0.4965]], "relaxed_in": "HSEsol", "starting_structure": "a measured one from the Crystallography Open Database"}, "values": {"bulk_modulus_in_GPa": null, "shear_modulus_in_GPa": null, "Young's_modulus_in_GPa": null}, "notes_on_the_results": {"notes": ["There are no elastic constants in HSEsol. The strained cells are first relaxed in r²SCAN, from HSEsol's structure. There a strain of about 1% moves atoms by up to 0.38 Å, too far for the stresses to be taken as linear in it. So in that functional, and at that lattice, the crystal is very soft along that motion, or unstable. Atoms of the site O1 move furthest, one of them roughly along [101], under the strain ε₂ = +1%, ε₄ = −1.5% (x along a and y in the plane of a and b)."]}, "run_times": {"this_calculation": ["r²SCAN relaxation in a fixed cell for the elastic constants, 9 runs (24 atoms, 60 k-points): from 13 s (6 steps) to 55 s (10 steps) on 16 vCPUs, summing to 4.3 min."]}}